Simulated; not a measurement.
{"formula": "Na6VI8", "space_group": "Fm-3m", "property": "band gap", "method": {"name": "HSE06, without phonons or spin–orbit coupling, but for the values that name the coupling", "program": "dft", "known_error": "In our tests on 44 magnetic insulators of 3d metals, HSE06 missed the measured gap, mostly an edge of absorption, by 0.7 eV on average, and was usually too wide."}, "notes": ["Whether the gap is direct is judged in the zone of the magnetic cell, which is twice as large as the crystal's primitive cell and folds its bands.", "Excitations within a partly filled d shell can absorb light far below this gap.", "That is with the moments along c, and is only an estimate, since a magnet's band edges may be other states in the two methods.", "The remaining notes are on the crystal's structure and ground state.", "r²SCAN+U+rVV10 can choose the wrong magnetic order, or give one to a crystal that really has none."], "caution": "The crystal's structure or ground state is in some doubt; see the notes after the results.", "values": {"band_gap_eV": 4.03, "gap_type": "direct", "least_direct_gap_eV": 4.03, "band_gap_with_spin_orbit_eV": 4.0, "sizes_of_the_largest_moments_within_atomic_spheres_μB": {"V": 2.74}}, "structure": {"cell": {"a": 12.659}, "sites": [["Na", "24d", 0, 0.25, 0.25], ["V", "4a", 0, 0, 0], ["I", "8c", 0.25, 0.25, 0.25], ["I", "24e", 0.2308, 0, 0]], "relaxed_in": "r²SCAN+U+rVV10 (U = 1 eV on V)", "starting_structure": "a calculated one, made by putting other elements into a structure from the Materials Project or the Crystallography Open Database and relaxing it with the learned potential PET-OMat"}, "ground_state": {"method": "r²SCAN+U+rVV10", "program": "dft", "energy_above_hull_meV_per_atom": 15, "band_gap_eV": 3.04, "band_gap_with_spin_orbit_eV": 3.01, "magnetic_order": "antiferromagnetic", "kind_of_order_is_decided_in_this_method": false}, "notes_on_the_results": {"notes": ["The gap with spin–orbit coupling is HSE06's, less the 0.03 eV that the coupling takes from the gap in r²SCAN+U+rVV10 on this structure.", "The remaining notes are on the crystal's structure and ground state.", "The magnetic order is undecided, since the lowest states are too close to rank with confidence. The spins lie 9.0 Å or more apart and hardly couple, so they would be paramagnetic at all but the lowest temperatures.", "The gap depends on the order: in r²SCAN+U+rVV10 and on the same k-points, another state, with a net moment of 3.0 μB per formula unit, has a gap that is 0.08 eV narrower."]}, "run_times": {"this_property": ["HSE06 single point with band energies (30 atoms, 8 k-points, bands at 3 k-points, spin-polarised): 97 s on 32 vCPUs (Intel Xeon)."]}}